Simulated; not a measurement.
{"conductor": "Cu (fcc)", "grain_boundary": "asymmetric 52.2° boundary (3 -4 0)/(2 -11 10) (Σ75)", "series": ["Asymmetric high-angle grain boundaries in Cu (fcc)", "The asymmetric 52.2° boundary (3 -4 0)/(2 -11 10) (Σ75) in cubic conductors"], "method_of_the_energies": "Plane-wave PAW DFT in our DFT code, at 0 K, without vibrations or spin–orbit coupling. The periodic cell has 249 atoms, and two boundaries about 15 Å apart, which an inversion makes alike. r²SCAN relaxed its atoms (to 0.015 eV/Å, on a coarser mesh, and without the program's test for saddles) and its third vector. The energies are single points on a mesh of 96 k-points in the whole zone, in 2 layers along the normal, with a Gaussian smearing of 0.15 eV extrapolated to none, and with the search for lower electronic states on. Those in PBEsol and RPBE are on r²SCAN's structures, scaled evenly to each method's own bulk volume. The plane waves fade out smoothly around 450 eV in r²SCAN, 450 eV in PBEsol and 450 eV in RPBE. The boundary's energy is the excess over the perfect crystal, on the same k-points in the plane, so that much of their error cancels.", "method_of_the_resistance": "Landauer transmission at zero bias between two semi-infinite perfect crystals, from plane-wave PAW DFT in our DFT code, in r²SCAN, PBEsol and LAK (the meta-GGA of Lebeda, Aschebrock and Kümmel), all on one structure. The junction's potential comes from a slab of 378 atoms, with about 15 Å or more of each crystal, k-points that span 38 Å or more, a Gaussian smearing of 0.1 eV and no search for lower electronic states. Each crystal's potential comes from a bulk run of its own. The plane waves fade out smoothly around 450 eV in r²SCAN, 360 eV in PBEsol and 570 eV in LAK. The conductance per area, G, is averaged over the electrons' energies at 300 K, with the atoms at rest, and is summed over 62 inequivalent k-points in r²SCAN, on a fixed mesh of 12×10. With G₁ and G₂ the perfect crystals' ballistic conductances, the specific resistance is 1/G − (1/G₁ + 1/G₂)/2, a formula that takes the arriving electrons' directions to be randomised. 1 fΩ m² is 10⁻¹⁵ Ω m². The junction is one boundary of the periodic cell, cut midway to the next on each side, and not relaxed again. The program's second, refined self-consistent run was left out.", "structure_found_by": "Learned potentials only proposed the structures. 2 independent searches, and one more from their best, made 1,914 trials on the learned NEP89 and PET-MAD-XS, many with annealing, that varied the grains' slide and the boundary's number of atoms. The learned PET-MAD ranked the best. r²SCAN relaxed 5 candidates, and this is the lowest that ended soundly, as the relaxation's mesh ranked them. No larger repeat was tried, and the search kept the boundary to a layer about 10 Å thick.", "tests": "These tests began from our usual meshes, which have a single layer of k-points along the normal. We tested one randomly drawn high-angle boundary in each of nine conductors, in r²SCAN. Grains about 1.7 times as thick changed the energy by at most 3%. Outside MoSi2, they changed the resistance by 4% in Cu and by under 2% in the rest. In six, 18 Å of each crystal in place of 11, and a finer sum over k-points, each changed the resistance by under 1%. MoSi2's changed by 7% with a longer slab and by 2% with a finer sum. Searches twice as long, from other seeds, changed the energy by at most 1.9% for eight boundaries in elemental metals and eight in compounds, but two of their resistances by 5 and 9%. For one boundary each in CoAl, RhAl, IrAl, NiSi and NiSi2, 22 Å of each crystal in place of 15 changed the resistance by at most 0.4%, though a crystal's potential had strayed by up to 0.5 eV. On 15 ordered grain boundaries in 11 conductors, 25 Å of each crystal in the slab changed the resistance by at most 0.5%. As a second code, SIESTA with TBtrans repeated 21 of our smaller general boundaries and faults in PBEsol, on the same structures and by the same formula. Of those, 9 had guests, and all were drawn at random. Our DFT code's whole resistance differed from SIESTA's by a median 0.9%, and by at most 19%.", "lab_check": "This method missed its lab check. As a share of what measured polycrystals show for each boundary crossed, which is itself uncertain by up to twofold, the median resistance of three to five clean general boundaries was about 110% in Al, 30% in Cu and 30% in Ni. Against less certain measurements it was about 110% in Ag, 50% in Au and 90% in Mo. In Zn the search gave too few boundaries to compare. Earlier studies by this method missed too, as real boundaries in bulk metals resisted more than the calculated ones. These energies haven't been compared with measurements.", "geometry": {"chosen": "At random, from the boundaries with unlike planes on the two sides that fit a small periodic cell, are turned by over 15° and lie over 10° from a symmetric one, leaving out those near Σ3 to Σ11. It stands for a general boundary, but isn't a draw from a real film's.", "lower grain": {"plane": "(3 -4 0)", "along_x": "[4 3 1]"}, "upper grain": {"plane": "(2 -11 10)", "along_x": "[5 0 -1]"}, "disorientation_deg": 52.2, "that_smallest_equivalent_rotation's_axis_from_the_boundary's_normal_deg": 90, "sigma": 75, "largest_strain_of_either_grain_in_the_plane_percent": 0.0, "r²SCAN_lattice_constants_A": [3.576, 3.576, 3.576]}, "doubts": ["Some of these results are doubtful; see the notes after them."], "energy_J_m2": {"r²SCAN": 0.93, "PBEsol": 0.97, "RPBE": 0.76}, "resistance": {"r²SCAN": {"specific_resistance_fOhm_m2": 0.196, "conductance_per_fOhm_m2": 0.9505, "perfect_crystal's_ballistic_conductance_per_fOhm_m2": 1.17, "percent_of_channels_reflected": 18.6, "percent_that_must_reflect_for_want_of_a_channel_at_the_same_wavevector_of_this_cell": 3.0, "change_in_the_resistance_on_every_other_k_point_percent": 1.3}, "PBEsol": {"specific_resistance_fOhm_m2": 0.195, "conductance_per_fOhm_m2": 0.9518, "perfect_crystal's_ballistic_conductance_per_fOhm_m2": 1.17, "percent_of_channels_reflected": 18.6, "percent_that_must_reflect_for_want_of_a_channel_at_the_same_wavevector_of_this_cell": 3.0, "change_in_the_resistance_on_every_other_k_point_percent": 1.4}, "LAK": {"specific_resistance_fOhm_m2": 0.202, "conductance_per_fOhm_m2": 0.9441, "perfect_crystal's_ballistic_conductance_per_fOhm_m2": 1.17, "percent_of_channels_reflected": 19.1, "percent_that_must_reflect_for_want_of_a_channel_at_the_same_wavevector_of_this_cell": 3.0, "change_in_the_resistance_on_every_other_k_point_percent": 0.8}}, "its_range_across_methods_as_percent_of_their_mean": 3.4, "resistivity_that_one_such_boundary_across_a_line_every_10_nm_would_add_uOhm_cm": {"r²SCAN": 1.96, "PBEsol": 1.95, "LAK": 2.02}, "resistance_over_that_of_a_wall_that_scatters_every_electron_at_random": {"r²SCAN": 0.23, "PBEsol": 0.23, "LAK": 0.24}, "another_form_of_this_boundary": {"about": "In r²SCAN, the next form, as the relaxation's mesh ranked them.", "energy_J_m2": 0.95, "specific_resistance_fOhm_m2": 0.169}, "the_boundary": {"about": "In r²SCAN, against the perfect crystal with as many atoms. An atom is disturbed if its dozen or so nearest neighbours lie, as a root mean square, over 0.25 Å from their places on either side.", "repeat's_area_A2": 95.9, "excess_volume_A3_per_A2": 0.21, "disturbed_atoms_per_nm2": 38.6, "thickness_of_their_layer_A": 5.9, "change_in_pairs_within_3.05_A_per_nm2": {"Cu–Cu": -10.4}, "shortest_distances_A": {"Cu–Cu": {"here": 2.29, "in_the_bulk": 2.53}}, "roomiest_hole's_distance_to_its_atoms_A": {"here": 2.0, "in_the_bulk": 1.79}}, "structure": {"repeat_in_the_plane_A": [[9.1162, 0.0, 0.0], [2.1037, 10.5187, 0.0]], "lower_crystal": {"fills_the_heights_below_A": -0.179, "vectors_A": [[0.7012, 3.5062, 0.0], [-8.415, 3.5062, 0.0], [-2.4544, 0.4909, 0.3576]], "atoms_A": [["Cu", 0.0, 0.0, 0.0]]}, "atoms_between_A": [["Cu", 0.696, 3.5, -0.011], ["Cu", 0.0, 0.0, 0.0], ["Cu", 1.408, 7.019, 0.011], ["Cu", 8.063, 7.503, 0.359], ["Cu", 6.655, 0.491, 0.371], ["Cu", 7.363, 4.0, 0.374], ["Cu", 5.61, 7.991, 0.706], ["Cu", 4.202, 0.979, 0.714], ["Cu", 4.91, 4.493, 0.72], ["Cu", 2.451, 4.984, 1.049], ["Cu", 1.748, 1.465, 1.058], ["Cu", 3.153, 8.487, 1.062], ["Cu", 9.807, 8.978, 1.437], ["Cu", 8.397, 1.957, 1.438], ["Cu", 9.12, 5.481, 1.438], ["Cu", 5.955, 2.461, 1.793], ["Cu", 7.35, 9.455, 1.794], ["Cu", 6.665, 5.969, 1.798], ["Cu", 4.204, 6.46, 2.122], ["Cu", 4.897, 9.941, 2.141], ["Cu", 3.505, 2.949, 2.144], ["Cu", 1.036, 3.434, 2.451], ["Cu", 2.433, 10.439, 2.486], ["Cu", 1.752, 6.961, 2.508], ["Cu", 8.412, 7.442, 2.867], ["Cu", 7.721, 3.954, 2.873], ["Cu", 6.979, 0.398, 2.888], ["Cu", 4.537, 0.895, 3.199], ["Cu", 5.944, 7.913, 3.221], ["Cu", 5.271, 4.447, 3.243], ["Cu", 2.795, 4.93, 3.512], ["Cu", 2.094, 1.379, 3.539], ["Cu", 3.486, 8.41, 3.577], ["Cu", 8.719, 1.872, 3.917], ["Cu", 9.487, 5.44, 3.943], ["Cu", 10.143, 8.902, 3.948], ["Cu", 6.299, 2.409, 4.255], ["Cu", 7.662, 9.343, 4.327], ["Cu", 7.042, 5.941, 4.338], ["Cu", 4.533, 6.397, 4.619], ["Cu", 3.876, 2.89, 4.645], ["Cu", 5.217, 9.839, 4.667], ["Cu", 1.366, 3.347, 4.853], ["Cu", 2.75, 10.362, 4.956], ["Cu", 2.103, 6.917, 5.067], ["Cu", 8.094, 3.922, 5.353], ["Cu", 8.778, 7.385, 5.4], ["Cu", 7.262, 0.281, 5.423], ["Cu", 4.84, 0.824, 5.622], ["Cu", 6.218, 7.804, 5.786], ["Cu", 5.706, 4.479, 5.793], ["Cu", 3.09, 4.806, 5.928], ["Cu", 2.448, 1.309, 6.005], ["Cu", 3.794, 8.362, 6.162], ["Cu", 8.986, 1.765, 6.386], ["Cu", 9.846, 5.389, 6.477], ["Cu", 10.416, 8.882, 6.512], ["Cu", 6.632, 2.328, 6.632], ["Cu", 7.924, 9.153, 6.927], ["Cu", 4.599, 6.25, 7.093], ["Cu", 7.564, 6.145, 7.111], ["Cu", 1.582, 3.186, 7.186], ["Cu", 4.329, 3.03, 7.216], ["Cu", 5.486, 9.839, 7.268], ["Cu", 3.062, 10.354, 7.365], ["Cu", 2.293, 7.03, 7.717], ["Cu", 8.271, 3.801, 7.78], ["Cu", 5.256, 0.73, 7.917], ["Cu", 7.675, 0.284, 8.096], ["Cu", 6.018, 7.716, 8.312], ["Cu", 2.814, 4.755, 8.331], ["Cu", 2.923, 1.535, 8.472], ["Cu", 6.036, 4.873, 8.499], ["Cu", 9.276, 8.005, 8.611], ["Cu", 9.633, 5.543, 8.949], ["Cu", 6.466, 2.516, 8.971], ["Cu", 3.76, 8.679, 9.052], ["Cu", 0.91, 3.084, 9.414], ["Cu", 4.174, 6.266, 9.525], ["Cu", 1.055, 0.603, 9.53], ["Cu", 7.349, 9.315, 9.59], ["Cu", 4.34, 3.58, 9.764], ["Cu", 7.544, 6.592, 9.815], ["Cu", 4.73, 1.191, 10.101], ["Cu", 10.582, 9.585, 10.142], ["Cu", 7.881, 4.147, 10.196], ["Cu", 1.945, 7.15, 10.256], ["Cu", 8.209, 1.649, 10.353], ["Cu", 5.093, 10.186, 10.684], ["Cu", 2.296, 4.702, 10.697], ["Cu", 5.548, 7.775, 10.8], ["Cu", 2.603, 2.162, 10.899], ["Cu", 5.794, 5.198, 11.06], ["Cu", 8.914, 8.167, 11.223], ["Cu", 6.537, 0.185, 11.299], ["Cu", 6.144, 2.728, 11.382], ["Cu", 9.292, 5.712, 11.49], ["Cu", 3.34, 8.73, 11.666], ["Cu", 9.621, 3.223, 11.815], ["Cu", 0.845, 0.705, 11.889], ["Cu", 3.714, 6.266, 11.969], ["Cu", 6.87, 9.288, 12.23], ["Cu", 4.025, 3.753, 12.253], ["Cu", 7.198, 6.75, 12.393], ["Cu", 4.376, 1.252, 12.429], ["Cu", 7.537, 4.275, 12.698], ["Cu", 10.346, 9.727, 12.739], ["Cu", 1.593, 7.264, 12.822], ["Cu", 7.884, 1.752, 12.85], ["Cu", 1.923, 4.783, 13.149], ["Cu", 4.738, 10.277, 13.258], ["Cu", 5.112, 7.803, 13.308], ["Cu", 2.263, 2.282, 13.358], ["Cu", 5.438, 5.301, 13.579], ["Cu", 8.598, 8.296, 13.774], ["Cu", 6.153, 0.287, 13.807], ["Cu", 5.781, 2.805, 13.83], ["Cu", 8.947, 5.812, 14.014], ["Cu", 2.999, 8.817, 14.241], ["Cu", 9.277, 3.311, 14.287], ["Cu", 0.521, 0.803, 14.335], ["Cu", 3.343, 6.33, 14.461], ["Cu", 3.673, 3.834, 14.749], ["Cu", 6.499, 9.348, 14.755], ["Cu", 4.026, 1.34, 14.858], ["Cu", 6.849, 6.841, 14.908]], "upper_crystal": {"fills_the_heights_above_A": 15.049, "vectors_A": [[9.1162, 0.0, 0.0], [2.1037, 10.5187, 0.0], [0.3506, -2.5011, 0.1192]], "atoms_A": [["Cu", 6.84, 6.845, 14.99]]}}, "notes_on_the_results": {"doubts": ["Atoms in the middle between the two boundaries lie up to 0.2 Å from the crystal's sites, so the junction is strained where it meets the perfect crystals, and a longer cell may give other values.", "In r²SCAN another form, within 0.01 J/m² of this one, resists 14% less.", "In PBEsol: a crystal's potential in the slab strays from its bulk's by over 0.15 eV somewhere, so the slab may be too short."]}, "run_times": ["r²SCAN relaxation of the bulk, in our DFT code (1 atoms): 6 s on 16 vCPUs (AMD EPYC).", "search for the boundary's low forms, on the learned potentials NEP89, PET-MAD-XS and PET-MAD, 3 runs: 1,907 to 1,992 s each on 32 vCPUs (AMD EPYC, Intel Xeon).", "r²SCAN relaxation of a form of the boundary, in our DFT code, 5 runs (249 to 253 atoms): 14 to 20 s each on one H200.", "r²SCAN single points of the grains' perfect crystals, in our DFT code (1 atoms): 10 s on one H200.", "r²SCAN single point of the bicrystal, in our DFT code, 2 runs (249 to 253 atoms): 140 to 144 s each on one H100.", "r²SCAN single points of the grains' perfect crystals, in our DFT code (1 atoms): 17 s on one H100.", "PBEsol relaxation of the bulk, in our DFT code (1 atoms): 6 s on 16 vCPUs (AMD EPYC).", "PBEsol single point of the bicrystal, in our DFT code (249 atoms): 93 s on one H100.", "PBEsol single points of the grains' perfect crystals, in our DFT code (1 atoms): 14 s on one H100.", "RPBE relaxation of the bulk, in our DFT code (1 atoms): 6 s on 16 vCPUs (AMD EPYC).", "RPBE single point of the bicrystal, in our DFT code (249 atoms): 115 s on one H100.", "RPBE single points of the grains' perfect crystals, in our DFT code (1 atoms): 19 s on one H100.", "r²SCAN transmission in our DFT code, 2 runs (378 to 380 atoms): 197 to 206 s each on one H200.", "PBEsol transmission in our DFT code (378 atoms): 178 s on one H200.", "LAK transmission in our DFT code (378 atoms): 255 s on one H200."]}